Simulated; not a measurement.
{"subject": "a clean grain boundary", "material": "Al (fcc)", "boundary": "Σ33 (441)[1-10] symmetric tilt boundary", "method": "Plane-wave PAW DFT in our DFT code, at 0 K, without vibrations or spin–orbit coupling. The cell is a periodic bicrystal of 78 atoms, with two equivalent boundaries about 14 Å apart. r²SCAN relaxed its atoms (to 0.01 eV/Å, from a shaken start in place of the program's test for saddles) and its third vector, with the other two held at r²SCAN's bulk lattice. The boundary's energy is the bicrystal's excess over the perfect crystal, on the same k-points in the plane. The work of separation is the energy to part one boundary into two faces in the same repeat, so it has no plastic work and no larger reconstruction. The faces are as the cut leaves them, and may keep part of the boundary. r²SCAN relaxed the faces on a coarser mesh, and their energy is on the bicrystal's. The values in PBEsol and RPBE are single points on r²SCAN's structures, scaled evenly to each method's own bulk volume. The bicrystal's mesh has 102 k-points, a Gaussian smearing of 0.15 eV is extrapolated to none, and the smooth cutoff's middle is 450 eV in r²SCAN, 450 eV in PBEsol and 450 eV in RPBE. The search for lower electronic states was on for these energies.", "search": "Potentials only proposed the structures. 1,148 trials, many with annealing, varied the grains' slide and the boundary's number of atoms, in repeats of up to 2 coincidence cells. Most ran on the learned potential NEP89, and the learned potential PET-MAD ranked the best. The first two searches, which were independent, ended on the same energy. r²SCAN relaxed 4 candidates, and this is the lowest that ended soundly, or the simplest within 0.003 J/m² plus 0.7% of it. The cut is the weakest that the potential found among 67 flat and wavy ones, with the two weakest compared in r²SCAN.", "lab_check": "This sort missed its lab check, of clean boundaries in metals. The median of three of our higher-energy boundaries stood for a polycrystal. The energies were measured hot, and ours are at 0 K. Works of separation are unchecked.", "our_tests": "These are of samples from all our crystals. Of 62 boundaries searched again, about three times as long and from other seeds, 4 fell by 3 to 5% in energy and no other by over 1%. In 30, grains 1.7 times as thick changed the energy by 1.3% on average (at most 6.5%), and the excess volume by 0.03 Å (10% of its mean). Relaxing 13 again, with no symmetry and the program's own tolerances and test for saddles, left 12 within 0.5%, while one grain of the other transformed. On six, VASP's r²SCAN was within 3% of our DFT code's in the work of separation, and in the energy within 4%, or 0.003 J/m² for a twin of 0.02.", "geometry": {"relation": "The upper grain is the lower one turned by 180° about the boundary's normal.", "disorientation_deg": 20.1, "lower_grain's_directions": {"x": "[1-10]", "y": "[11-8]"}, "r²SCAN_lattice_constants_A": [3.995, 3.995, 3.995], "in_series": ["symmetric tilt about [1-10], at 159.9° (the tilt angle, which is 0° on (001))"]}, "boundary_energy_J_m2": {"r²SCAN": 0.59, "PBEsol": 0.513, "RPBE": 0.451}, "work_of_separation_J_m2": {"r²SCAN": 1.62, "PBEsol": 1.78, "RPBE": 1.35}, "agreement": "The methods agree on the sign of the boundary's energy, and span 24% of r²SCAN's value. The methods agree on the sign of the work of separation, and span 27% of r²SCAN's value.", "r²SCAN_plain_faces": {"about": "r²SCAN relaxed the perfect crystal's slab, 14 Å thick or more and in its smallest repeat, at the flat cut on this plane that the potential found weakest. Where the grains' planes differ, it's the mean of their two slabs. The work to those faces is the work of that cleaving less the boundary's energy.", "work_of_cleaving_the_perfect_crystal_J_m2": 2.21, "work_of_separation_to_those_faces_J_m2": 1.62}, "r²SCAN_form": {"about": "A bond joins atoms within 3.41 Å. An atom is disturbed if its nearest shells, of twelve or more atoms, lie, as a root mean square, over a tenth of the shortest bond from their places in either grain. A hole's radius is the distance from its middle to the nearest nucleus. Counts are for one boundary.", "excess_volume_A3_per_A2": 0.36, "repeat_in_coincidence_cells": 1, "repeat's_area_A2": 45.8, "the_boundary's_plane_is": "a glide plane", "disturbed_atoms_per_nm2": 26.2, "net_bonds_missing_per_nm2": 13.1, "bonds_cut_in_separation_per_nm2": 45.8, "shortest_distances_A": {"bicrystal": {"Al–Al": 2.58}, "bulk": {"Al–Al": 2.82}}, "roomiest_hole's_radius_A": {"bicrystal": 2.2, "bulk": 2.0}}, "r²SCAN_sites": {"about": "The 11 most disturbed of the boundary's unlike sites, and then the bulk's.", "columns": ["element", "height_over_the_boundary_A", "in_each_repeat", "bonds", "shortest_bond_A", "mean_bond_A", "voronoi_volume_A3"], "rows": [["Al", 0.6, 2, 10, 2.58, 2.75, 16.2], ["Al", 1.97, 2, 10, 2.58, 2.77, 16.9], ["Al", 0.69, 2, 12, 2.82, 2.94, 18.2], ["Al", 1.22, 2, 11, 2.75, 2.88, 18.0], ["Al", 2.67, 2, 11, 2.76, 2.85, 17.5], ["Al", 0.74, 2, 12, 2.78, 2.84, 16.2], ["Al", 2.06, 2, 12, 2.76, 2.85, 16.3], ["Al", 3.2, 2, 12, 2.64, 2.85, 16.2], ["Al", 2.4, 2, 12, 2.78, 2.84, 16.1], ["Al", 4.62, 2, 12, 2.7, 2.83, 16.0], ["Al", 3.77, 2, 12, 2.76, 2.84, 16.1], ["Al", "bulk", null, 12, 2.82, 2.82, 15.9]]}, "r²SCAN_other_forms": [{"repeat_in_coincidence_cells": 1, "boundary_energy_J_m2": 0.618, "excess_volume_A3_per_A2": 0.4}, {"repeat_in_coincidence_cells": 1, "boundary_energy_J_m2": 0.641, "excess_volume_A3_per_A2": 0.34}], "r²SCAN_structure": {"about": "The relaxed bicrystal, in Cartesian Å. One boundary lies at z = 13.92, and the other at about 0.", "cell": [[2.825, 0.0, 0.0], [0.0, 16.226, 0.0], [0.0, 0.0, 27.85]], "atoms": ["Al 1.41 0.93 0.60", "Al 1.41 13.05 0.69", "Al 0.00 7.02 0.74", "Al 0.00 3.21 1.22", "Al 1.41 9.22 1.97", "Al 0.00 15.27 2.06", "Al 1.41 5.30 2.40", "Al 0.00 11.48 2.67", "Al 1.41 1.37 3.20", "Al 0.00 7.47 3.56", "Al 1.41 13.62 3.77", "Al 0.00 3.58 4.14", "Al 1.41 9.74 4.62", "Al 0.00 15.84 4.85", "Al 1.41 5.76 5.23", "Al 0.00 11.93 5.55", "Al 1.41 1.86 5.92", "Al 0.00 7.99 6.31", "Al 1.41 14.12 6.57", "Al 0.00 4.06 6.96", "Al 1.41 10.22 7.36", "Al 0.00 0.12 7.62", "Al 1.41 6.25 8.00", "Al 0.00 12.41 8.37", "Al 1.41 2.36 8.70", "Al 0.00 8.49 9.07", "Al 1.41 14.60 9.31", "Al 0.00 4.54 9.79", "Al 1.41 10.72 10.15", "Al 0.00 0.64 10.37", "Al 1.41 6.74 10.72", "Al 0.00 12.86 11.26", "Al 1.41 2.81 11.52", "Al 0.00 9.07 11.87", "Al 1.41 15.12 11.95", "Al 0.00 4.91 12.70", "Al 0.00 1.10 13.19", "Al 1.41 11.29 13.23", "Al 1.41 7.19 13.32", "Al 1.41 15.30 14.53", "Al 1.41 3.18 14.62", "Al 0.00 9.21 14.66", "Al 0.00 13.02 15.15", "Al 1.41 7.01 15.90", "Al 0.00 0.96 15.98", "Al 1.41 10.93 16.33", "Al 0.00 4.75 16.59", "Al 1.41 14.86 17.13", "Al 0.00 8.75 17.48", "Al 1.41 2.61 17.70", "Al 0.00 12.65 18.06", "Al 1.41 6.49 18.54", "Al 0.00 0.38 18.78", "Al 1.41 10.47 19.15", "Al 0.00 4.30 19.48", "Al 1.41 14.36 19.85", "Al 0.00 8.23 20.23", "Al 1.41 2.11 20.49", "Al 0.00 12.17 20.89", "Al 1.41 6.00 21.28", "Al 0.00 16.11 21.54", "Al 1.41 9.98 21.93", "Al 0.00 3.82 22.30", "Al 1.41 13.87 22.62", "Al 0.00 7.73 23.00", "Al 1.41 1.63 23.23", "Al 0.00 11.69 23.71", "Al 1.41 5.50 24.08", "Al 0.00 15.59 24.29", "Al 1.41 9.48 24.65", "Al 0.00 3.37 25.18", "Al 1.41 13.41 25.45", "Al 0.00 7.15 25.79", "Al 1.41 1.10 25.88", "Al 0.00 11.32 26.63", "Al 0.00 15.13 27.11", "Al 1.41 4.94 27.16", "Al 1.41 9.04 27.25"]}, "run_times": ["search for the boundary's low forms, on the learned potential NEP89 (in LAMMPS) and the learned potential PET-MAD, 2 runs: 311 to 356 s each on 16 vCPUs (Intel Xeon).", "r²SCAN relaxation of the bulk, in our DFT code (1 atoms): 8 s on 16 vCPUs (AMD EPYC).", "r²SCAN relaxation of one form of the boundary, with single points of it and of the perfect crystal, in our DFT code, 3 runs (78 atoms): 103 to 286 s each on 16 vCPUs (AMD EPYC, Intel Xeon).", "r²SCAN relaxation of one form of the boundary, with single points of it and of the perfect crystal, in our DFT code (154 atoms): 70 s on 32 vCPUs (AMD EPYC).", "r²SCAN single points of the bicrystal and the perfect crystal, in our DFT code, 3 runs (78 atoms): 83 to 232 s each on 16 vCPUs (AMD EPYC, AMD EPYC 9755, Intel Xeon 6975P-C).", "search for the weakest cut, on the learned potential PET-MAD (78 atoms): 62 s on 16 vCPUs (AMD EPYC).", "r²SCAN relaxation and single point of the cleaved cell, in our DFT code, 3 runs (41 to 78 atoms): 75 to 362 s each on 16 vCPUs (Intel Xeon, Intel Xeon 6975P-C).", "PBEsol relaxation of the bulk, in our DFT code (1 atoms): 8 s on 16 vCPUs (AMD EPYC).", "PBEsol single points of the bicrystal and the perfect crystal, in our DFT code (78 atoms): 98 s on 16 vCPUs (AMD EPYC 9755).", "PBEsol single point of the cleaved cell, in our DFT code (78 atoms): 186 s on 16 vCPUs (Intel Xeon).", "RPBE relaxation of the bulk, in our DFT code (1 atoms): 9 s on 16 vCPUs (AMD EPYC).", "RPBE single points of the bicrystal and the perfect crystal, in our DFT code (78 atoms): 121 s on 16 vCPUs (AMD EPYC 9755).", "RPBE single point of the cleaved cell, in our DFT code (78 atoms): 152 s on 16 vCPUs (Intel Xeon 6975P-C).", "search for the perfect crystal's weakest flat cut, on the learned potential PET-MAD (41 atoms): 19 s on 8 vCPUs (Intel Xeon)."]}